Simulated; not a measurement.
{"formula": "Ca4GeN4", "space_group": "P-1", "property": "band gap under pressure", "method": {"name": "r²SCAN, from cells of slightly less and more volume with the shape and atoms relaxed, at 0 K", "program": "dft", "known_error": "In our tests of r²SCAN on nine mostly stiff crystals without moments, the gap's dE/d ln V was on average 1.0 eV from the measured one and its dE/dP 7 meV per GPa, though a soft crystal's error per GPa can be many times that."}, "notes": ["The remaining notes are on the crystal's structure and ground state.", "The gap in r²SCAN is typically 20 to 30% too narrow, by our tests."], "caution": "The crystal's structure or ground state is in some doubt; see the notes after the results.", "structure": {"cell": {"a": 5.884, "b": 6.026, "c": 8.759, "alpha": 71.83, "beta": 80.01, "gamma": 68.28}, "sites": [["Ca", "2i", 0.2183, 0.4362, 0.3299], ["Ca", "2i", 0.2328, 0.9558, 0.1095], ["Ca", "2i", 0.2676, 0.7813, 0.5197], ["Ca", "2i", 0.2719, 0.5088, 0.9317], ["Ge", "2i", 0.279, 0.1535, 0.7478], ["N", "2i", 0.0233, 0.2923, 0.8944], ["N", "2i", 0.1008, 0.1718, 0.5815], ["N", "2i", 0.4721, 0.3666, 0.6937], ["N", "2i", 0.4867, 0.8296, 0.855]], "relaxed_in": "r²SCAN", "starting_structure": "a calculated one from the Open Quantum Materials Database"}, "values": {"gap_slope_with_pressure_meV_per_GPa": 26.3, "gap_slope_with_log_volume_eV": -2.5, "least_direct_gap_slope_with_log_volume_eV": -2.18, "hydrostatic_bulk_modulus_GPa": 95.3}, "ground_state": {"method": "r²SCAN", "program": "dft", "energy_above_hull_meV_per_atom": 16, "band_gap_eV": 1.95, "magnetic_order": "none"}, "notes_on_the_results": {"notes": ["With 2% less and more volume (steps of 0.02 in ln V), and the shape and atoms relaxed, the pressure changes by +1.97 and −1.84 GPa, which is a bulk modulus of 95.3 GPa. Each 1% of volume changes a by 0.34%, b by 0.24% and c by 0.46%, and the angles too.", "The r²SCAN gap changes by +49 meV when squeezed and by −51 meV when stretched, so dE/d ln V is −2.50 eV and dE/dP is 26.3 meV per GPa.", "The least direct gap changes by +43 meV when squeezed and by −45 meV when stretched, so its dE/d ln V is −2.18 eV and its dE/dP is 22.9 meV per GPa.", "The remaining notes are on the crystal's structure and ground state.", "The crystal lies 16 meV per atom above another structure of this formula, one from the Materials Project in space group P2_1/c."]}, "run_times": {"this_property": ["r²SCAN relaxation in a fixed cell, 11 runs (18 atoms, 168 k-points): from 28 s (1 step) to 82 s (5 steps) on 16 vCPUs (Intel Xeon), summing to 9.0 min.", "r²SCAN single point with band energies, 3 runs (18 atoms, bands at 95 k-points): from 8 s (32 k-points) to 17 s (40 k-points) on 16 vCPUs, summing to 34 s.", "Together these used 2.5 vCPU-hours."]}}